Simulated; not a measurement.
{"formula": "La15Y4Sc", "space_group": "P4/mmm", "property": "relaxed structure and formation energy", "method": {"name": "r²SCAN", "program": "dft", "known_error": "On alloys and other crystals with few anions or none in our tests, it missed measured formation enthalpies by 0.05 eV per atom and volumes by 1.5% on average. Its competing phases and elements may have used any of our builds. Put on one zero, their energies agreed within 0.13 meV per atom in nine of ten, but about one magnetic run in fifty ended in another state."}, "notes": ["The hull is built from a list of measured and predicted phases of these elements, in the same method. Most of those were relaxed by a learned potential and then loosely by DFT, which in a few left the potential's cell as it was.", "In our tests the cohesive energies of 22 transition metals missed by 0.4 eV per atom on average, and a compound carries its elements' errors in proportion.", "The states at the Fermi level are averaged over about 0.1 eV.", "A label such as La1 counts that element's sites, in the structure's order.", "The formation energy is relative to double hcp La, hcp Y (ferromagnetic in r²SCAN, unlike the real metal; the moments lower that metal by about 40 meV per Y atom) and hcp Sc (ferromagnetic in r²SCAN, unlike the real metal; the moments lower that metal by about 40 meV per Sc atom).", "Our list of phases has no other structure of this formula, so none was compared.", "r²SCAN can give a metal moments that are too large, or that the real one lacks, and can choose the wrong order."], "structure": {"cell": {"a": 5.302, "c": 26.177}, "sites": [["La", "1a", 0, 0, 0], ["La", "2e", 0, 0.5, 0.5], ["La", "2g", 0, 0, 0.1978], ["La", "2g", 0, 0, 0.3993], ["La", "4i", 0, 0.5, 0.0976], ["La", "4i", 0, 0.5, 0.2984], ["Y", "2h", 0.5, 0.5, 0.1979], ["Y", "2h", 0.5, 0.5, 0.3991], ["Sc", "1c", 0.5, 0.5, 0]], "relaxed_in": "r²SCAN", "before_relaxation": {"source": "a calculated one from the Alexandria database", "space_group": "P4/mmm", "cell": {"a": 5.196, "c": 25.989}, "sites": [["La", "1a", 0, 0, 0], ["La", "2e", 0, 0.5, 0.5], ["La", "2g", 0, 0, 0.1979], ["La", "2g", 0, 0, 0.3994], ["La", "4i", 0, 0.5, 0.0969], ["La", "4i", 0, 0.5, 0.2985], ["Y", "2h", 0.5, 0.5, 0.1976], ["Y", "2h", 0.5, 0.5, 0.3994], ["Sc", "1c", 0.5, 0.5, 0]]}}, "values": {"formation_energy_eV_per_atom": 0.008, "energy_above_hull_meV_per_atom": 8, "cohesive_energy_eV_per_atom": 3.97, "band_gap_eV": 0.0, "states_at_fermi_level_per_eV_per_atom": 0.86, "unenhanced_sommerfeld_coefficient_mJ_per_K2_per_mol_of_atoms": 2.02, "density_g_per_cm3": 5.61, "volume_Å3_per_atom": 36.8, "magnetic_order": "antiferromagnetic", "kind_of_order_is_decided_in_this_method": true, "net_moment_μB_per_formula_unit": 0.0, "dimensions_of_bonding": 3, "is_polar": false, "nearest_neighbours_Å": {"La–La": 3.68, "La–Sc": 3.68, "La–Y": 3.73}, "neighbours": {"La1": "8 La at 3.68 Å and 4 Sc at 3.75 Å [cuboctahedron]", "La2, La3, La4 and La6": "8 La at 3.73 to 3.75 Å and 4 Y at 3.73 to 3.75 Å [cuboctahedron]", "La5": "8 La (2 at 3.68, 2 at 3.73 and 4 at 3.75 Å), 2 Sc at 3.68 Å and 2 Y at 3.73 Å [cuboctahedron]", "Y1 and Y2": "12 La at 3.73 to 3.75 Å [cuboctahedron]", "Sc": "12 La (8 at 3.68 and 4 at 3.75 Å) [cuboctahedron]"}, "lowest_mixture_of_other_formulas": [{"formula": "La", "share_of_atoms": 0.75}, {"formula": "Y", "share_of_atoms": 0.2}, {"formula": "Sc", "share_of_atoms": 0.05}], "energy_above_that_mixture_meV_per_atom": 8}, "notes_on_the_results": {"notes": ["DFT reaches this structure both by itself and after a learned potential has taken the relaxation's first steps. No distortion of lower symmetry was looked for, except any that an order of spins or orbitals brings, so the crystal may be unstable against one."]}, "run_times": {"relaxation_and_ground_state": ["The learned potential PET-MAD, first guess at the structure, which DFT may not use (20 atoms): 12 s on 4 vCPUs (Intel Xeon).", "r²SCAN single point, 3 runs (20 atoms): from 28 s (50 k-points, light settings) to 89 s (25 k-points, spin-polarised) on 4 vCPUs (AMD EPYC), summing to 3.1 min.", "r²SCAN single point, 18 runs (spin-polarised, light settings): from 17 s (20 atoms, 50 k-points) to 4.3 min (40 atoms, 50 k-points) on 16 vCPUs, summing to 25 min.", "r²SCAN relaxation, 6 runs (spin-polarised): from 38 s (20 atoms, 50 k-points, 2 steps) to 4.2 min (40 atoms, 144 k-points, 3 steps) on 16 vCPUs (AMD EPYC), summing to 11 min.", "r²SCAN single point, 3 runs (40 atoms, spin-polarised, light settings): from 5.2 min (32 k-points) to 14 min (50 k-points) on 16 vCPUs, summing to 28 min.", "r²SCAN single point with band energies (40 atoms, 144 k-points, bands at 64 k-points, spin-polarised): 7.3 min on 16 vCPUs (AMD EPYC).", "Together these used 19 vCPU-hours."]}}